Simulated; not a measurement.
{"series": "A molecule breaks one of a surface atom's bonds (the etchant: CHF₃; the proton's relay: none; the surface: α-cristobalite SiO₂(101) with 4.9 F per nm²; the site: 1; the atom's end groups at first: F; the kind of bond: one to the solid; the earlier steps' gas: HF)", "what_changes": "the number of earlier steps on that atom", "about": "These values are gathered from the members' own records, and the series may have further members that aren't given here. A pair of members is compared in the methods that have both. The methods disagree on it if two put it in opposite orders, each by more than any stated margin, and it's otherwise too close to tell if one is within that margin. Signs are counted likewise. A percentage is null where the mean size is within the margin. Agreement between methods doesn't show that they're right.", "quantities": [{"quantity": "the barrier from the lowest earlier minimum on the surface to the saddle, in eV", "methods_and_checks": ["Plane-wave PAW DFT on slabs in VASP 6.6.1, with no zero-point terms. A learned potential proposed the structures, r²SCAN+rVV10 converged them, and any other method is a single point on those. Where 17 saddles from the same search were set against experiments, mostly for small molecules on silicon and metals, r²SCAN+rVV10's energy from the gas was off by 0.38 eV on average (70% of their mean size), and too low in 16. Against seven measured activation energies of eliminations from silanes, halodisilanes and germanes in the gas, r²SCAN+rVV10 with zero-point terms was off by 0.18 eV on average (8%), and missed our mark on the changes between like reactions (0.28 eV off, or about 100% of their mean size). On those molecules ωB97M-V (7%) and CCSD(T) (5%) met our marks. The highest step of one atom's removal didn't predict the measured activation energies of eight whole etches of Si and SiO₂, and missed our mark. Three of those, all by halogens or their atoms, had a stage for which no path to a stable product was found, and the other five were off by 0.8 eV on average (about 80%). These checks, and any counts of repeated searches, are from calculations in our DFT code, another code. The quickest 26 of 28 steps that were searched afresh in both codes had the same sort of outcome, though in one a search found only a part of the path. Their r²SCAN+rVV10 barriers and other energies differed by a mean 0.018 eV (under 2%), and by at most 0.05 eV but for two reaction energies (0.13 and 0.28 eV), whose searches probably found different products. The other 2 weren't compared. RPBE has no dispersion term, so can put a state that dispersion binds, as it does a large adsorbed molecule, far too high. The methods' agreement is therefore also counted without it. A value “on a cluster” is a hybrid's on the slab, corrected to the named method on a cluster that is cut from it, and so isn't independent of that hybrid's."], "members": [{"member": "0, (*O)₃SiF, bond to *O (a back bond)", "r²SCAN+rVV10": 2.8, "CCSD(T) on a cluster": 3.12, "HSE06-D3(BJ)": 3.05, "rev-vdW-DF2": 2.68, "RPBE": 2.97, "ωB97M-V on a cluster": 2.95}, {"member": "1, (*O)₂SiF₂, bond to *O (a back bond)", "r²SCAN+rVV10": 2.66, "CCSD(T) on a cluster": 2.99, "HSE06-D3(BJ)": 2.92, "rev-vdW-DF2": 2.56, "RPBE": 2.97, "ωB97M-V on a cluster": 2.84}, {"member": "2, (*O)SiF₃, bond to *O (a back bond)", "r²SCAN+rVV10": 2.42, "CCSD(T) on a cluster": 2.85, "HSE06-D3(BJ)": 2.77, "rev-vdW-DF2": 2.42, "RPBE": 3.13, "ωB97M-V on a cluster": 2.69}], "agreement": {"margin": 0.03, "all methods but CCSD(T) on a cluster and RPBE and ωB97M-V on a cluster": {"on_each_member's_sign": {"agree": 3, "disagree": 0}, "on_each_pair's_order": {"agree": 3, "disagree": 0}}, "all methods": {"on_each_member's_sign": {"agree": 3, "disagree": 0}, "on_each_pair's_order": {"agree": 0, "disagree": 2, "too_close_to_tell": 1}}, "HSE06-D3(BJ) against r²SCAN+rVV10": {"on_each_member's_sign": {"agree": 3, "disagree": 0}, "on_each_pair's_order": {"agree": 3, "disagree": 0}, "mean_difference": 0.287, "mean_absolute_difference_as_percent_of_the_mean_size": 10.9, "mean_absolute_difference_in_changes_between_members_as_percent_of_their_mean_size": 26.3}, "rev-vdW-DF2 against r²SCAN+rVV10": {"on_each_member's_sign": {"agree": 3, "disagree": 0}, "on_each_pair's_order": {"agree": 3, "disagree": 0}, "mean_difference": -0.0733, "mean_absolute_difference_as_percent_of_the_mean_size": 2.8, "mean_absolute_difference_in_changes_between_members_as_percent_of_their_mean_size": 31.6}, "CCSD(T) on a cluster against r²SCAN+rVV10": {"on_each_member's_sign": {"agree": 3, "disagree": 0}, "on_each_pair's_order": {"agree": 3, "disagree": 0}, "mean_difference": 0.36, "mean_absolute_difference_as_percent_of_the_mean_size": 13.7, "mean_absolute_difference_in_changes_between_members_as_percent_of_their_mean_size": 28.9}, "RPBE against r²SCAN+rVV10": {"on_each_member's_sign": {"agree": 3, "disagree": 0}, "on_each_pair's_order": {"agree": 0, "disagree": 2, "too_close_to_tell": 1}, "mean_difference": 0.397, "mean_absolute_difference_as_percent_of_the_mean_size": 15.1, "mean_absolute_difference_in_changes_between_members_as_percent_of_their_mean_size": 142.1}, "ωB97M-V on a cluster against r²SCAN+rVV10": {"on_each_member's_sign": {"agree": 3, "disagree": 0}, "on_each_pair's_order": {"agree": 3, "disagree": 0}, "mean_difference": 0.2, "mean_absolute_difference_as_percent_of_the_mean_size": 7.6, "mean_absolute_difference_in_changes_between_members_as_percent_of_their_mean_size": 31.6}}}, {"quantity": "the largest rise on the whole way from the reactants to the products, any desorption included, in eV", "methods_and_checks": ["Plane-wave PAW DFT on slabs in VASP 6.6.1, with no zero-point terms. A learned potential proposed the structures, r²SCAN+rVV10 converged them, and any other method is a single point on those. Where 17 saddles from the same search were set against experiments, mostly for small molecules on silicon and metals, r²SCAN+rVV10's energy from the gas was off by 0.38 eV on average (70% of their mean size), and too low in 16. Against seven measured activation energies of eliminations from silanes, halodisilanes and germanes in the gas, r²SCAN+rVV10 with zero-point terms was off by 0.18 eV on average (8%), and missed our mark on the changes between like reactions (0.28 eV off, or about 100% of their mean size). On those molecules ωB97M-V (7%) and CCSD(T) (5%) met our marks. The highest step of one atom's removal didn't predict the measured activation energies of eight whole etches of Si and SiO₂, and missed our mark. Three of those, all by halogens or their atoms, had a stage for which no path to a stable product was found, and the other five were off by 0.8 eV on average (about 80%). These checks, and any counts of repeated searches, are from calculations in our DFT code, another code. The quickest 26 of 28 steps that were searched afresh in both codes had the same sort of outcome, though in one a search found only a part of the path. Their r²SCAN+rVV10 barriers and other energies differed by a mean 0.018 eV (under 2%), and by at most 0.05 eV but for two reaction energies (0.13 and 0.28 eV), whose searches probably found different products. The other 2 weren't compared. RPBE has no dispersion term, so can put a state that dispersion binds, as it does a large adsorbed molecule, far too high. The methods' agreement is therefore also counted without it. A value “on a cluster” is a hybrid's on the slab, corrected to the named method on a cluster that is cut from it, and so isn't independent of that hybrid's."], "members": [{"member": "0, (*O)₃SiF, bond to *O (a back bond)", "r²SCAN+rVV10": 2.8, "CCSD(T) on a cluster": 3.12, "HSE06-D3(BJ)": 3.05, "rev-vdW-DF2": 2.68, "RPBE": 3.1, "ωB97M-V on a cluster": 2.95}, {"member": "1, (*O)₂SiF₂, bond to *O (a back bond)", "r²SCAN+rVV10": 2.66, "CCSD(T) on a cluster": 2.99, "HSE06-D3(BJ)": 2.92, "rev-vdW-DF2": 2.56, "RPBE": 3.14, "ωB97M-V on a cluster": 2.84}, {"member": "2, (*O)SiF₃, bond to *O (a back bond)", "r²SCAN+rVV10": 2.42, "CCSD(T) on a cluster": 2.85, "HSE06-D3(BJ)": 2.77, "rev-vdW-DF2": 2.42, "RPBE": 3.28, "ωB97M-V on a cluster": 2.69}], "agreement": {"margin": 0.03, "all methods but CCSD(T) on a cluster and RPBE and ωB97M-V on a cluster": {"on_each_member's_sign": {"agree": 3, "disagree": 0}, "on_each_pair's_order": {"agree": 3, "disagree": 0}}, "all methods": {"on_each_member's_sign": {"agree": 3, "disagree": 0}, "on_each_pair's_order": {"agree": 0, "disagree": 3}}, "HSE06-D3(BJ) against r²SCAN+rVV10": {"on_each_member's_sign": {"agree": 3, "disagree": 0}, "on_each_pair's_order": {"agree": 3, "disagree": 0}, "mean_difference": 0.287, "mean_absolute_difference_as_percent_of_the_mean_size": 10.9, "mean_absolute_difference_in_changes_between_members_as_percent_of_their_mean_size": 26.3}, "rev-vdW-DF2 against r²SCAN+rVV10": {"on_each_member's_sign": {"agree": 3, "disagree": 0}, "on_each_pair's_order": {"agree": 3, "disagree": 0}, "mean_difference": -0.0733, "mean_absolute_difference_as_percent_of_the_mean_size": 2.8, "mean_absolute_difference_in_changes_between_members_as_percent_of_their_mean_size": 31.6}, "CCSD(T) on a cluster against r²SCAN+rVV10": {"on_each_member's_sign": {"agree": 3, "disagree": 0}, "on_each_pair's_order": {"agree": 3, "disagree": 0}, "mean_difference": 0.36, "mean_absolute_difference_as_percent_of_the_mean_size": 13.7, "mean_absolute_difference_in_changes_between_members_as_percent_of_their_mean_size": 28.9}, "RPBE against r²SCAN+rVV10": {"on_each_member's_sign": {"agree": 3, "disagree": 0}, "on_each_pair's_order": {"agree": 0, "disagree": 3}, "mean_difference": 0.547, "mean_absolute_difference_as_percent_of_the_mean_size": 20.8, "mean_absolute_difference_in_changes_between_members_as_percent_of_their_mean_size": 147.4}, "ωB97M-V on a cluster against r²SCAN+rVV10": {"on_each_member's_sign": {"agree": 3, "disagree": 0}, "on_each_pair's_order": {"agree": 3, "disagree": 0}, "mean_difference": 0.2, "mean_absolute_difference_as_percent_of_the_mean_size": 7.6, "mean_absolute_difference_in_changes_between_members_as_percent_of_their_mean_size": 31.6}}}, {"quantity": "the saddle's energy from the gas, in eV", "methods_and_checks": ["Plane-wave PAW DFT on slabs in VASP 6.6.1, with no zero-point terms. A learned potential proposed the structures, r²SCAN+rVV10 converged them, and any other method is a single point on those. Where 17 saddles from the same search were set against experiments, mostly for small molecules on silicon and metals, r²SCAN+rVV10's energy from the gas was off by 0.38 eV on average (70% of their mean size), and too low in 16. Against seven measured activation energies of eliminations from silanes, halodisilanes and germanes in the gas, r²SCAN+rVV10 with zero-point terms was off by 0.18 eV on average (8%), and missed our mark on the changes between like reactions (0.28 eV off, or about 100% of their mean size). On those molecules ωB97M-V (7%) and CCSD(T) (5%) met our marks. The highest step of one atom's removal didn't predict the measured activation energies of eight whole etches of Si and SiO₂, and missed our mark. Three of those, all by halogens or their atoms, had a stage for which no path to a stable product was found, and the other five were off by 0.8 eV on average (about 80%). These checks, and any counts of repeated searches, are from calculations in our DFT code, another code. The quickest 26 of 28 steps that were searched afresh in both codes had the same sort of outcome, though in one a search found only a part of the path. Their r²SCAN+rVV10 barriers and other energies differed by a mean 0.018 eV (under 2%), and by at most 0.05 eV but for two reaction energies (0.13 and 0.28 eV), whose searches probably found different products. The other 2 weren't compared. RPBE has no dispersion term, so can put a state that dispersion binds, as it does a large adsorbed molecule, far too high. The methods' agreement is therefore also counted without it. A value “on a cluster” is a hybrid's on the slab, corrected to the named method on a cluster that is cut from it, and so isn't independent of that hybrid's."], "members": [{"member": "0, (*O)₃SiF, bond to *O (a back bond)", "r²SCAN+rVV10": 2.53, "CCSD(T) on a cluster": 2.93, "HSE06-D3(BJ)": 2.88, "rev-vdW-DF2": 2.48, "RPBE": 3.1, "ωB97M-V on a cluster": 2.75}, {"member": "1, (*O)₂SiF₂, bond to *O (a back bond)", "r²SCAN+rVV10": 2.37, "CCSD(T) on a cluster": 2.8, "HSE06-D3(BJ)": 2.75, "rev-vdW-DF2": 2.36, "RPBE": 3.14, "ωB97M-V on a cluster": 2.63}, {"member": "2, (*O)SiF₃, bond to *O (a back bond)", "r²SCAN+rVV10": 2.19, "CCSD(T) on a cluster": 2.7, "HSE06-D3(BJ)": 2.62, "rev-vdW-DF2": 2.26, "RPBE": 3.28, "ωB97M-V on a cluster": 2.53}], "agreement": {"margin": 0.03, "all methods but CCSD(T) on a cluster and RPBE and ωB97M-V on a cluster": {"on_each_member's_sign": {"agree": 3, "disagree": 0}, "on_each_pair's_order": {"agree": 3, "disagree": 0}}, "all methods": {"on_each_member's_sign": {"agree": 3, "disagree": 0}, "on_each_pair's_order": {"agree": 0, "disagree": 3}}, "HSE06-D3(BJ) against r²SCAN+rVV10": {"on_each_member's_sign": {"agree": 3, "disagree": 0}, "on_each_pair's_order": {"agree": 3, "disagree": 0}, "mean_difference": 0.387, "mean_absolute_difference_as_percent_of_the_mean_size": 16.4, "mean_absolute_difference_in_changes_between_members_as_percent_of_their_mean_size": 23.5}, "rev-vdW-DF2 against r²SCAN+rVV10": {"on_each_member's_sign": {"agree": 3, "disagree": 0}, "on_each_pair's_order": {"agree": 3, "disagree": 0}, "mean_difference": 0.00333, "mean_absolute_difference_as_percent_of_the_mean_size": 1.8, "mean_absolute_difference_in_changes_between_members_as_percent_of_their_mean_size": 35.3}, "CCSD(T) on a cluster against r²SCAN+rVV10": {"on_each_member's_sign": {"agree": 3, "disagree": 0}, "on_each_pair's_order": {"agree": 3, "disagree": 0}, "mean_difference": 0.447, "mean_absolute_difference_as_percent_of_the_mean_size": 18.9, "mean_absolute_difference_in_changes_between_members_as_percent_of_their_mean_size": 32.4}, "RPBE against r²SCAN+rVV10": {"on_each_member's_sign": {"agree": 3, "disagree": 0}, "on_each_pair's_order": {"agree": 0, "disagree": 3}, "mean_difference": 0.81, "mean_absolute_difference_as_percent_of_the_mean_size": 34.3, "mean_absolute_difference_in_changes_between_members_as_percent_of_their_mean_size": 152.9}, "ωB97M-V on a cluster against r²SCAN+rVV10": {"on_each_member's_sign": {"agree": 3, "disagree": 0}, "on_each_pair's_order": {"agree": 3, "disagree": 0}, "mean_difference": 0.273, "mean_absolute_difference_as_percent_of_the_mean_size": 11.6, "mean_absolute_difference_in_changes_between_members_as_percent_of_their_mean_size": 35.3}}}, {"quantity": "the adsorption energy, in eV", "methods_and_checks": ["Plane-wave PAW DFT on slabs in VASP 6.6.1, with no zero-point terms. A learned potential proposed the structures, r²SCAN+rVV10 converged them, and any other method is a single point on those. Where 17 saddles from the same search were set against experiments, mostly for small molecules on silicon and metals, r²SCAN+rVV10's energy from the gas was off by 0.38 eV on average (70% of their mean size), and too low in 16. Against seven measured activation energies of eliminations from silanes, halodisilanes and germanes in the gas, r²SCAN+rVV10 with zero-point terms was off by 0.18 eV on average (8%), and missed our mark on the changes between like reactions (0.28 eV off, or about 100% of their mean size). On those molecules ωB97M-V (7%) and CCSD(T) (5%) met our marks. The highest step of one atom's removal didn't predict the measured activation energies of eight whole etches of Si and SiO₂, and missed our mark. Three of those, all by halogens or their atoms, had a stage for which no path to a stable product was found, and the other five were off by 0.8 eV on average (about 80%). These checks, and any counts of repeated searches, are from calculations in our DFT code, another code. The quickest 26 of 28 steps that were searched afresh in both codes had the same sort of outcome, though in one a search found only a part of the path. Their r²SCAN+rVV10 barriers and other energies differed by a mean 0.018 eV (under 2%), and by at most 0.05 eV but for two reaction energies (0.13 and 0.28 eV), whose searches probably found different products. The other 2 weren't compared. RPBE has no dispersion term, so can put a state that dispersion binds, as it does a large adsorbed molecule, far too high. The methods' agreement is therefore also counted without it. A value “on a cluster” is a hybrid's on the slab, corrected to the named method on a cluster that is cut from it, and so isn't independent of that hybrid's."], "members": [{"member": "0, (*O)₃SiF, bond to *O (a back bond)", "r²SCAN+rVV10": -0.28, "CCSD(T) on a cluster": -0.19, "HSE06-D3(BJ)": -0.18, "rev-vdW-DF2": -0.2, "RPBE": 0.13, "ωB97M-V on a cluster": -0.2}, {"member": "1, (*O)₂SiF₂, bond to *O (a back bond)", "r²SCAN+rVV10": -0.29, "CCSD(T) on a cluster": -0.19, "HSE06-D3(BJ)": -0.18, "rev-vdW-DF2": -0.21, "RPBE": 0.17, "ωB97M-V on a cluster": -0.2}, {"member": "2, (*O)SiF₃, bond to *O (a back bond)", "r²SCAN+rVV10": -0.22, "CCSD(T) on a cluster": -0.16, "HSE06-D3(BJ)": -0.15, "rev-vdW-DF2": -0.16, "RPBE": 0.15, "ωB97M-V on a cluster": -0.17}], "agreement": {"margin": 0.03, "all methods but CCSD(T) on a cluster and RPBE and ωB97M-V on a cluster": {"on_each_member's_sign": {"agree": 3, "disagree": 0}, "on_each_pair's_order": {"agree": 0, "disagree": 0, "too_close_to_tell": 3}}, "all methods": {"on_each_member's_sign": {"agree": 0, "disagree": 3}, "on_each_pair's_order": {"agree": 0, "disagree": 0, "too_close_to_tell": 3}}, "HSE06-D3(BJ) against r²SCAN+rVV10": {"on_each_member's_sign": {"agree": 3, "disagree": 0}, "on_each_pair's_order": {"agree": 0, "disagree": 0, "too_close_to_tell": 3}, "mean_difference": 0.0933, "mean_absolute_difference_as_percent_of_the_mean_size": 35.4, "mean_absolute_difference_in_changes_between_members_as_percent_of_their_mean_size": 57.1}, "rev-vdW-DF2 against r²SCAN+rVV10": {"on_each_member's_sign": {"agree": 3, "disagree": 0}, "on_each_pair's_order": {"agree": 2, "disagree": 0, "too_close_to_tell": 1}, "mean_difference": 0.0733, "mean_absolute_difference_as_percent_of_the_mean_size": 27.8, "mean_absolute_difference_in_changes_between_members_as_percent_of_their_mean_size": 28.6}, "CCSD(T) on a cluster against r²SCAN+rVV10": {"on_each_member's_sign": {"agree": 3, "disagree": 0}, "on_each_pair's_order": {"agree": 0, "disagree": 0, "too_close_to_tell": 3}, "mean_difference": 0.0833, "mean_absolute_difference_as_percent_of_the_mean_size": 31.6, "mean_absolute_difference_in_changes_between_members_as_percent_of_their_mean_size": 57.1}, "RPBE against r²SCAN+rVV10": {"on_each_member's_sign": {"agree": 0, "disagree": 3}, "on_each_pair's_order": {"agree": 0, "disagree": 0, "too_close_to_tell": 3}, "mean_difference": 0.413, "mean_absolute_difference_as_percent_of_the_mean_size": 157.0, "mean_absolute_difference_in_changes_between_members_as_percent_of_their_mean_size": 128.6}, "ωB97M-V on a cluster against r²SCAN+rVV10": {"on_each_member's_sign": {"agree": 3, "disagree": 0}, "on_each_pair's_order": {"agree": 0, "disagree": 0, "too_close_to_tell": 3}, "mean_difference": 0.0733, "mean_absolute_difference_as_percent_of_the_mean_size": 27.8, "mean_absolute_difference_in_changes_between_members_as_percent_of_their_mean_size": 57.1}}}, {"quantity": "the reaction energy, in eV", "methods_and_checks": ["Plane-wave PAW DFT on slabs in VASP 6.6.1, with no zero-point terms. A learned potential proposed the structures, r²SCAN+rVV10 converged them, and any other method is a single point on those. Where 17 saddles from the same search were set against experiments, mostly for small molecules on silicon and metals, r²SCAN+rVV10's energy from the gas was off by 0.38 eV on average (70% of their mean size), and too low in 16. Against seven measured activation energies of eliminations from silanes, halodisilanes and germanes in the gas, r²SCAN+rVV10 with zero-point terms was off by 0.18 eV on average (8%), and missed our mark on the changes between like reactions (0.28 eV off, or about 100% of their mean size). On those molecules ωB97M-V (7%) and CCSD(T) (5%) met our marks. The highest step of one atom's removal didn't predict the measured activation energies of eight whole etches of Si and SiO₂, and missed our mark. Three of those, all by halogens or their atoms, had a stage for which no path to a stable product was found, and the other five were off by 0.8 eV on average (about 80%). These checks, and any counts of repeated searches, are from calculations in our DFT code, another code. The quickest 26 of 28 steps that were searched afresh in both codes had the same sort of outcome, though in one a search found only a part of the path. Their r²SCAN+rVV10 barriers and other energies differed by a mean 0.018 eV (under 2%), and by at most 0.05 eV but for two reaction energies (0.13 and 0.28 eV), whose searches probably found different products. The other 2 weren't compared. RPBE has no dispersion term, so can put a state that dispersion binds, as it does a large adsorbed molecule, far too high. The methods' agreement is therefore also counted without it. A value “on a cluster” is a hybrid's on the slab, corrected to the named method on a cluster that is cut from it, and so isn't independent of that hybrid's."], "members": [{"member": "0, (*O)₃SiF, bond to *O (a back bond)", "note": "It's to the lowest product found. The path's own is +0.35 eV in r²SCAN+rVV10.", "r²SCAN+rVV10": 0.28, "HSE06-D3(BJ)": 0.52, "rev-vdW-DF2": 0.48, "RPBE": 1.36}, {"member": "1, (*O)₂SiF₂, bond to *O (a back bond)", "note": "It's to the lowest product found, which is at another bond or site than the path. The path's own is +0.02 eV in r²SCAN+rVV10.", "r²SCAN+rVV10": -0.26, "HSE06-D3(BJ)": 0.0, "rev-vdW-DF2": -0.11, "RPBE": 0.65}, {"member": "2, (*O)SiF₃, bond to *O (a back bond)", "r²SCAN+rVV10": -0.05, "CCSD(T) on a cluster": 0.0, "HSE06-D3(BJ)": 0.05, "rev-vdW-DF2": -0.07, "RPBE": -0.13, "ωB97M-V on a cluster": 0.03}], "agreement": {"margin": 0.03, "all methods but RPBE and CCSD(T) on a cluster and ωB97M-V on a cluster": {"on_each_member's_sign": {"agree": 1, "disagree": 1, "too_close_to_tell": 1}, "on_each_pair's_order": {"agree": 3, "disagree": 0}}, "all methods": {"on_each_member's_sign": {"agree": 1, "disagree": 2}, "on_each_pair's_order": {"agree": 2, "disagree": 1}}, "HSE06-D3(BJ) against r²SCAN+rVV10": {"on_each_member's_sign": {"agree": 1, "disagree": 1, "too_close_to_tell": 1}, "on_each_pair's_order": {"agree": 3, "disagree": 0}, "mean_difference": 0.2, "mean_absolute_difference_as_percent_of_the_mean_size": 101.7, "mean_absolute_difference_in_changes_between_members_as_percent_of_their_mean_size": 29.6}, "rev-vdW-DF2 against r²SCAN+rVV10": {"on_each_member's_sign": {"agree": 3, "disagree": 0}, "on_each_pair's_order": {"agree": 3, "disagree": 0}, "mean_difference": 0.11, "mean_absolute_difference_as_percent_of_the_mean_size": 62.7, "mean_absolute_difference_in_changes_between_members_as_percent_of_their_mean_size": 40.7}, "RPBE against r²SCAN+rVV10": {"on_each_member's_sign": {"agree": 2, "disagree": 1}, "on_each_pair's_order": {"agree": 2, "disagree": 1}, "mean_difference": 0.637, "mean_absolute_difference_as_percent_of_the_mean_size": 350.8, "mean_absolute_difference_in_changes_between_members_as_percent_of_their_mean_size": 214.8}}}]}